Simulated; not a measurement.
{"material": "amorphous La₂O₃", "defect": "Cr in place of La", "method": "These results are calculated by density functional theory, in the hybrid HSE06 unless a key names another functional. The film is modelled by 6 periodic cells, with no surface, which were chosen from 9 for a low energy and a wide gap. First the learned potential PET-MAD-S 1.6 quenched them from the melt at about 400 K/ps, with springs to keep hot anions from pairing. r²SCAN then aged each by keeping whichever of over 100 local disturbances lowered it, and r²SCAN+rVV10 relaxed it to zero stress. Plain r²SCAN then relaxed its atoms once more. Each site is a random La atom of a cell. The film only relaxes about the defect, and isn't melted or annealed with it, so an impurity that was there during growth may be bonded otherwise. Our plane-wave PAW DFT code relaxed each charge at fixed volume and spin, first in r²SCAN (500 eV) from distorted starts and from the neighbouring charges' structures, and then in HSE06 (450 eV) from the best of those, at Γ. Spin–orbit coupling and zero-point motion are left out. Charged cells have Kumagai and Oba's correction, and vertical levels that of Gake et al., both in our own code, with the film's dielectric constants from perturbation theory in r²SCAN, at Γ in one to three of its cells.", "known_error": "In our tests, mostly on vacancies, H and main-group guests in oxides and nitrides, a site's thermodynamic level in HSE06 moved by 0.05 eV in VASP at the same structures (root mean square), by 0.2 in a cell four times as large, and by 0.2 with 60% more starts, which moved a mean of six sites by 0.1. Most hardly moved, and a few by 1 eV or more. Those starts moved HSE06's vertical levels by 0.4 eV, and formation energies in both HSE06 and r²SCAN by 0.2, apart from two sites in Si₃N₄. Where we compared them, HSE06's gaps of such cells lay from about 1.5 eV under measured ones (SiO₂ and AlN) to about 1 over (Nb₂O₅), so whether a level near an edge is in a real film's gap isn't settled.", "check_against_measurements": "In HSE06, eleven vertical levels in amorphous oxides were 0.9 eV from measured absorption, photoemission and detrapping energies (root mean square), which misses our bar of 0.6, though an absorption also has the attraction that these leave out. The error in a change was 1.2 eV, against 2.1 for predicting none. HSE06's thermodynamic levels in two silicate glasses failed against redox potentials in melts: under 80% of pairs were in order, and changes were worse than predicting none. A melt compensates each charge and these cells don't, and the errors follow the defect's charge, by about 1 eV for each unit.", "definitions": "A level is the Fermi level at which two relaxed charges are equal in energy, whatever barrier lies between them. A vertical level keeps the atoms of its first charge, and has no attraction between electron and hole. Each method's edges are its own highest filled and lowest empty levels of the same cell with nothing added. They can be tail states, and they and the film's own traps can lie on the miscoordinated atoms that a fast quench leaves. U is the level at which a charge gains an electron less that at which it loses one. It is given only at sites where every carrier is on or beside the defect, and the spin on the Cr changes in both steps with no bond between anions made or broken, so its mean needn't be the difference of the mean levels. A carrier counts as spread if under about half of it lies in a sphere of 15 atoms' volume. So small a cell can't hold a shallow, hydrogen-like state. A state with no unpaired electron is spin-restricted. Each method has its own state of each charge, which is the lowest that it found, except that one with a spread carrier has to be 0.7 eV lower to count, and one with a carrier trapped elsewhere 0.5 eV. Charges that weren't tried can be lower, as the film itself can trap further carriers. A bond is any contact within 0.45 Å of the covalent radii's sum that no third atom bridges at over 80°. Formation energies have the Fermi level at the method's own valence edge, and exchange atoms with bcc Cr and double hcp La. They leave out what the glass itself gained, where undoing the defect shows a gain. If the Cr held all the change, its formal valence would be the charge plus 3. An atom's spin or share is that in its Voronoi cell.", "charges_tried": ["+3", "+2", "+1", "0", "−1"], "site": "3 of 6", "place_angstrom": [1.53, 2.1, 5.25], "bonds_of_the_La_that_was_there_in_r2scan": "O at 2.34, O at 2.37, O at 2.42, O at 2.47, O at 2.52, O at 2.65 Å", "the_host_cells_atoms_by_number_of_bonds_in_r2scan": {"La": {"5": 4, "6": 26, "7": 11, "8": 1}, "O": {"3": 3, "4": 49, "5": 10, "6": 1}}, "structure_before_relaxing_made_from_the_r2scan_host": {"lattice_angstrom": [[12.016, 0.162, -0.108], [0.164, 12.496, -0.089], [-0.107, -0.09, 12.37]], "positions_angstrom": {"La1": [8.09, 1.04, 2.44], "La2": [10.42, 8.41, 5.29], "La3": [-0.1, 2.39, 2.33], "La4": [3.98, 11.62, 10.92], "La5": [6.99, 3.82, 8.95], "La6": [6.84, 1.63, 11.67], "La7": [10.46, 0.33, 5.22], "La8": [6.87, 6.96, 11.58], "La9": [8.24, 8.17, 2.29], "La10": [6.95, 2.65, 5.37], "La11": [9.88, 7.03, 9.17], "La12": [1.73, 8.96, 7.64], "La13": [0.61, 5.46, 6.5], "La14": [4.09, 5.59, 7.23], "La15": [5.44, 10.59, 2.0], "La16": [4.31, 4.54, 11.42], "La17": [10.5, 10.83, 1.85], "La18": [5.06, 8.24, 4.88], "La19": [2.74, 5.06, 3.24], "La20": [10.28, 0.56, 11.14], "La21": [1.36, 2.12, 11.33], "La22": [0.82, 9.83, 11.17], "La23": [10.09, 4.97, 3.71], "La24": [1.81, 8.53, 3.94], "La25": [10.39, 3.1, 8.25], "La26": [7.29, 0.26, 8.06], "La27": [10.23, 10.38, 8.37], "La28": [7.69, 10.49, 11.68], "La29": [0.91, -0.04, 8.38], "La30": [6.61, 9.13, 8.41], "La31": [4.17, 1.62, 1.96], "La32": [3.94, 2.12, 8.11], "La33": [3.46, 7.8, 0.71], "La34": [1.84, 11.6, 1.88], "La35": [6.62, 4.45, 1.97], "La36": [7.77, 6.21, 6.21], "La37": [7.89, 10.69, 4.97], "La38": [4.38, 11.75, 5.57], "La39": [9.56, 4.2, 12.11], "La40": [11.58, 7.22, 1.03], "La41": [1.01, 6.06, 10.17], "O42": [9.82, 9.05, 0.65], "O43": [1.26, 7.61, 11.94], "O44": [11.86, 8.51, 9.18], "O45": [8.92, 2.59, 10.29], "O46": [5.72, 7.41, 7.06], "O47": [6.34, 10.86, 6.94], "O48": [0.58, 9.56, 2.28], "O49": [10.22, 6.06, 5.81], "O50": [6.15, 2.35, 3.12], "O51": [3.91, 8.79, 2.81], "O52": [0.32, 0.38, 3.64], "O53": [2.62, 3.73, 6.58], "O54": [11.26, 2.4, 12.38], "O55": [11.62, 11.53, 9.78], "O56": [3.37, 6.47, 4.98], "O57": [8.02, 0.51, 4.67], "O58": [4.53, 4.22, 9.1], "O59": [2.13, 6.62, 8.14], "O60": [2.72, 0.95, 9.76], "O61": [5.93, 1.59, 9.54], "O62": [8.09, 8.43, 10.17], "O63": [5.25, 2.86, 0.33], "O64": [6.81, 4.64, 11.18], "O65": [5.87, 10.48, 10.16], "O66": [5.72, 10.38, 4.26], "O67": [11.59, 5.16, 8.44], "O68": [8.32, 2.35, 7.31], "O69": [7.88, 10.73, 2.4], "O70": [11.08, 4.86, 1.6], "O71": [0.34, 4.13, 4.52], "O72": [11.8, 1.82, 9.55], "O73": [8.12, 6.11, 1.14], "O74": [1.67, 6.81, 2.33], "O75": [3.26, 9.58, 5.79], "O76": [7.74, 4.77, 4.2], "O77": [6.17, 4.46, 6.73], "O78": [0.59, 7.74, 5.82], "O79": [8.89, 12.37, 12.69], "O80": [10.71, 6.13, 11.22], "O81": [5.46, 1.21, 6.56], "O82": [3.86, 12.18, 3.16], "O83": [8.54, 5.4, 8.36], "O84": [1.99, 4.29, 11.29], "O85": [2.57, 0.61, 6.73], "O86": [9.27, 11.73, 6.82], "O87": [14.35, 10.63, 9.37], "O88": [2.57, 0.74, 0.43], "O89": [5.75, -0.14, 0.42], "O90": [3.02, 10.16, 12.54], "O91": [4.43, 5.47, 1.65], "O92": [7.6, 8.12, 4.58], "O93": [12.02, 11.83, 0.25], "O94": [8.65, 11.66, 9.81], "O95": [4.6, 6.82, 11.29], "O96": [10.21, 10.54, 4.2], "O97": [9.96, 2.22, 3.42], "O98": [6.44, 8.77, 0.72], "O99": [10.35, 7.37, 3.17], "O100": [0.09, 10.6, 7.09], "O101": [2.34, 2.74, 2.95], "O102": [8.15, 2.97, 0.99], "O103": [11.69, 1.76, 6.62], "O104": [8.92, 8.48, 7.31], "Cr105": [1.53, 2.1, 5.25]}}, "gap_in_hse06_ev": 4.67, "gap_in_r2scan_ev": 3.67, "levels": [{"charges": "+3/+2", "above_valence_edge_in_hse06_ev": 0.62, "below_conduction_edge_in_hse06_ev": 4.05, "above_valence_edge_in_r2scan_ev": 0.44}, {"charges": "+2/+1", "above_valence_edge_in_hse06_ev": 1.41, "below_conduction_edge_in_hse06_ev": 3.26, "above_valence_edge_in_r2scan_ev": 1.05}, {"charges": "+1/0", "above_valence_edge_in_hse06_ev": 2.16, "below_conduction_edge_in_hse06_ev": 2.5, "above_valence_edge_in_r2scan_ev": 1.87}, {"charges": "0/−1", "above_valence_edge_in_hse06_ev": 3.21, "below_conduction_edge_in_hse06_ev": 1.45, "above_valence_edge_in_r2scan_ev": 2.59}], "vertical_levels": [{"from_charge": "+3", "to_charge": "+2", "above_valence_edge_in_hse06_ev": 1.86, "below_conduction_edge_in_hse06_ev": 2.81}, {"from_charge": "+2", "to_charge": "+1", "above_valence_edge_in_hse06_ev": 2.68, "below_conduction_edge_in_hse06_ev": 1.98}, {"from_charge": "+1", "to_charge": "+2", "above_valence_edge_in_hse06_ev": 0.22, "below_conduction_edge_in_hse06_ev": 4.45}, {"from_charge": "+1", "to_charge": "0", "above_valence_edge_in_hse06_ev": 4.19, "below_conduction_edge_in_hse06_ev": 0.48}, {"from_charge": "0", "to_charge": "+1", "above_valence_edge_in_hse06_ev": 0.66, "below_conduction_edge_in_hse06_ev": 4.0}, {"from_charge": "0", "to_charge": "−1", "above_valence_edge_in_hse06_ev": 4.65, "below_conduction_edge_in_hse06_ev": 0.02}, {"from_charge": "−1", "to_charge": "0", "above_valence_edge_in_hse06_ev": 1.32, "below_conduction_edge_in_hse06_ev": 3.34}], "u_by_charge_in_hse06_ev": {"+2": 0.79, "+1": 0.75, "0": 1.05}, "states_in_hse06": [{"charge": "+3", "unpaired_electrons": 0, "lowest_of_the_charges_tried_at_fermi_levels": "below 0.62 eV", "formation_energy_in_r2scan_ev": 0.15, "correction_included_in_hse06_ev": 0.25, "bonds_of_the_added_Cr": "O at 1.58, O at 1.64, O at 1.65, O at 1.65 Å", "other_minima": [{"uncorrected_energy_over_this_in_hse06_ev": 0.22, "unpaired_electrons": 2, "carriers": "some trapped elsewhere in the film"}, {"uncorrected_energy_over_this_in_hse06_ev": 0.27, "unpaired_electrons": 0}, {"uncorrected_energy_over_this_in_hse06_ev": 0.46, "unpaired_electrons": 0}], "unpaired_electrons_tried_in_either_method": [0, 2], "starts": {"HSE06": 5, "r²SCAN": 17}, "largest_force_ev_per_angstrom": 0.03, "relaxed_positions_of_atoms_that_moved_over_0.15_angstrom": {"La1": [8.15, 0.9, 2.5], "La3": [-0.07, 2.62, 2.49], "La7": [10.47, 0.06, 5.38], "La9": [8.31, 8.34, 2.29], "La13": [0.45, 5.5, 6.37], "La17": [10.62, 10.98, 1.89], "La19": [2.62, 5.05, 3.08], "La21": [1.43, 2.15, 11.56], "La23": [10.0, 5.33, 3.59], "La25": [10.3, 3.17, 8.47], "La29": [0.93, -0.11, 8.63], "La32": [4.03, 2.12, 8.33], "La34": [2.08, 11.48, 1.65], "O48": [0.68, 9.97, 2.68], "O52": [1.52, 1.68, 4.45], "O53": [2.26, 3.41, 6.43], "O56": [3.38, 6.32, 4.96], "O57": [8.16, 0.61, 4.77], "O65": [5.99, 10.62, 9.99], "O68": [8.29, 2.31, 7.47], "O69": [7.82, 10.89, 2.51], "O71": [0.18, 4.32, 4.32], "O73": [8.16, 6.16, 1.34], "O76": [7.81, 4.62, 4.29], "O81": [5.32, 1.16, 6.65], "O84": [2.09, 4.24, 11.07], "O85": [2.37, 0.82, 6.73], "O88": [2.87, 0.61, 0.29], "O89": [5.86, -0.23, 0.31], "O93": [12.16, 11.73, 0.22], "O97": [10.56, 0.85, 3.11], "O98": [6.55, 8.89, 0.7], "O99": [10.41, 7.55, 3.16], "O100": [0.01, 10.81, 7.06], "O101": [2.13, 2.98, 1.91], "O102": [8.26, 2.94, 1.2], "O103": [12.0, 2.05, 6.51], "Cr105": [1.5, 2.01, 6.0]}}, {"charge": "+2", "unpaired_electrons": 1, "carriers": "on or beside the defect", "lowest_of_the_charges_tried_at_fermi_levels": "above 0.62 eV and below 1.41 eV", "formation_energy_in_r2scan_ev": 0.59, "correction_included_in_hse06_ev": 0.0, "bonds_of_the_added_Cr": "O at 1.62, O at 1.70, O at 1.74, O at 1.75 Å", "atoms_with_most_spin": [{"atom": "Cr105", "spin": 0.95}], "other_minima": [{"uncorrected_energy_over_this_in_hse06_ev": 0.15, "unpaired_electrons": 1}], "unpaired_electrons_tried_in_either_method": [1], "starts": {"HSE06": 4, "r²SCAN": 14}, "largest_force_ev_per_angstrom": 0.005, "relaxed_positions_of_atoms_that_moved_over_0.15_angstrom": {"La1": [8.15, 0.9, 2.48], "La3": [-0.04, 2.58, 2.54], "La7": [10.53, 0.1, 5.36], "La9": [8.3, 8.34, 2.3], "La13": [0.45, 5.45, 6.39], "La17": [10.61, 10.96, 1.9], "La19": [2.68, 5.05, 3.07], "La21": [1.43, 2.16, 11.55], "La23": [10.0, 5.31, 3.6], "La25": [10.34, 3.11, 8.43], "La29": [0.92, -0.06, 8.59], "La34": [2.06, 11.49, 1.66], "O48": [0.68, 9.95, 2.68], "O52": [1.22, 1.41, 4.48], "O53": [2.21, 3.4, 6.46], "O54": [11.35, 2.4, 12.52], "O57": [8.18, 0.64, 4.76], "O65": [5.96, 10.59, 10.04], "O68": [8.28, 2.33, 7.47], "O69": [7.83, 10.88, 2.51], "O71": [0.12, 4.24, 4.36], "O73": [8.16, 6.16, 1.35], "O76": [7.81, 4.63, 4.28], "O84": [2.08, 4.27, 11.11], "O85": [2.39, 0.78, 6.76], "O88": [2.83, 0.61, 0.29], "O93": [12.15, 11.7, 0.22], "O97": [10.52, 0.83, 3.06], "O98": [6.55, 8.88, 0.72], "O99": [10.42, 7.54, 3.17], "O100": [0.03, 10.73, 7.06], "O101": [2.17, 2.97, 1.99], "O102": [8.26, 2.94, 1.17], "O103": [11.89, 1.9, 6.7], "Cr105": [1.4, 1.98, 5.98]}}, {"charge": "+1", "unpaired_electrons": 2, "carriers": "on or beside the defect", "lowest_of_the_charges_tried_at_fermi_levels": "above 1.41 eV and below 2.16 eV", "formation_energy_in_r2scan_ev": 1.65, "correction_included_in_hse06_ev": -0.07, "bonds_of_the_added_Cr": "O at 1.73, O at 1.80, O at 1.84, O at 1.96, O at 2.19 Å", "atoms_with_most_spin": [{"atom": "Cr105", "spin": 1.94}], "unpaired_electrons_tried_in_either_method": [0, 2], "starts": {"HSE06": 2, "r²SCAN": 18}, "largest_force_ev_per_angstrom": 0.007, "relaxed_positions_of_atoms_that_moved_over_0.15_angstrom": {"La1": [8.16, 0.88, 2.43], "La3": [0.1, 2.44, 2.58], "La7": [10.6, 0.07, 5.32], "La8": [6.96, 6.91, 11.72], "La18": [5.04, 8.44, 4.94], "La19": [2.87, 5.06, 3.07], "La22": [0.82, 9.74, 11.02], "La23": [10.05, 5.13, 3.71], "La25": [10.3, 3.06, 8.38], "La26": [7.19, 0.17, 8.17], "La34": [2.01, 11.44, 1.59], "La37": [7.79, 10.84, 5.03], "La38": [3.92, 12.01, 5.27], "La39": [9.7, 4.08, 12.21], "O47": [6.55, 10.67, 7.06], "O48": [0.67, 9.84, 2.61], "O52": [1.27, 1.25, 4.4], "O53": [2.28, 3.58, 6.43], "O54": [11.39, 2.33, 12.51], "O57": [8.23, 0.68, 4.71], "O66": [5.59, 10.64, 4.35], "O68": [8.19, 2.33, 7.47], "O69": [7.83, 10.87, 2.5], "O71": [0.08, 3.74, 4.7], "O73": [8.17, 6.12, 1.32], "O75": [3.11, 9.71, 5.73], "O76": [7.83, 4.6, 4.25], "O81": [5.3, 1.06, 6.51], "O82": [3.81, 12.2, 2.94], "O84": [2.07, 4.3, 11.12], "O85": [2.31, 0.91, 6.76], "O88": [2.74, 0.6, 0.23], "O90": [3.01, 10.07, 12.4], "O93": [12.09, 11.62, 0.16], "O97": [10.54, 0.73, 2.98], "O101": [2.28, 3.02, 2.03], "O102": [8.28, 2.91, 1.14], "O103": [11.75, 1.9, 6.67], "Cr105": [1.19, 2.22, 5.83]}}, {"charge": "0", "unpaired_electrons": 3, "carriers": "on or beside the defect", "lowest_of_the_charges_tried_at_fermi_levels": "above 2.16 eV and below 3.21 eV", "formation_energy_in_r2scan_ev": 3.52, "bonds_of_the_added_Cr": "O at 1.93, O at 1.97, O at 2.01, O at 2.02, O at 2.07 Å", "atoms_with_most_spin": [{"atom": "Cr105", "spin": 2.81}], "other_minima": [{"uncorrected_energy_over_this_in_hse06_ev": 0.26, "unpaired_electrons": 3}, {"uncorrected_energy_over_this_in_hse06_ev": 0.45, "unpaired_electrons": 3}], "unpaired_electrons_tried_in_either_method": [1, 3], "starts": {"HSE06": 3, "r²SCAN": 15}, "largest_force_ev_per_angstrom": 0.031, "relaxed_positions_of_atoms_that_moved_over_0.15_angstrom": {"La1": [8.37, 1.15, 2.43], "La3": [0.1, 2.32, 2.46], "La4": [4.13, 11.48, 10.65], "La7": [10.68, 0.18, 5.26], "La13": [0.5, 5.54, 6.63], "La16": [4.27, 4.35, 11.41], "La18": [5.09, 8.47, 4.96], "La19": [2.59, 4.99, 3.72], "La29": [0.96, 0.11, 8.3], "La30": [6.78, 9.05, 8.32], "La31": [4.01, 1.97, 2.3], "La33": [3.27, 7.98, 0.79], "La35": [6.62, 4.38, 2.13], "La37": [7.89, 10.86, 4.9], "La38": [4.16, 11.98, 5.34], "La39": [9.67, 4.1, 12.19], "O47": [6.48, 10.79, 6.92], "O50": [6.31, 2.17, 3.11], "O52": [-0.19, 0.03, 3.18], "O53": [2.52, 3.9, 6.47], "O55": [11.67, 11.61, 9.64], "O56": [3.44, 6.66, 5.07], "O57": [8.31, 0.6, 4.66], "O62": [8.05, 8.28, 10.23], "O63": [5.02, 2.58, 0.23], "O64": [6.65, 4.6, 11.17], "O65": [5.88, 10.3, 10.0], "O66": [5.68, 10.62, 4.26], "O71": [0.35, 4.04, 4.75], "O73": [7.91, 6.17, 1.23], "O75": [3.19, 9.78, 5.75], "O82": [3.83, 12.23, 2.99], "O85": [2.45, 1.03, 6.53], "O87": [14.39, 10.64, 9.2], "O88": [2.01, 1.38, 1.09], "O89": [5.84, -0.43, 0.06], "O90": [2.97, 10.29, 12.38], "O91": [4.29, 4.42, 2.38], "O93": [12.06, 11.69, 0.05], "O95": [4.49, 6.57, 11.88], "O97": [10.04, 2.48, 3.34], "O100": [0.14, 10.83, 6.94], "O101": [2.31, 2.54, 3.9], "O103": [11.84, 1.96, 6.51], "Cr105": [1.43, 2.53, 5.66]}}, {"charge": "−1", "unpaired_electrons": 4, "carriers": "on or beside the defect", "lowest_of_the_charges_tried_at_fermi_levels": "above 3.21 eV", "formation_energy_in_r2scan_ev": 6.1, "correction_included_in_hse06_ev": 0.18, "bonds_of_the_added_Cr": "O at 2.01, O at 2.03, O at 2.04, O at 2.08 Å", "atoms_with_most_spin": [{"atom": "Cr105", "spin": 3.67}], "unpaired_electrons_tried_in_either_method": [0, 2, 4], "starts": {"HSE06": 2, "r²SCAN": 17}, "largest_force_ev_per_angstrom": 0.017, "relaxed_positions_of_atoms_that_moved_over_0.15_angstrom": {"La3": [0.02, 2.33, 2.54], "La18": [5.06, 8.4, 4.94], "La34": [1.84, 11.49, 1.73], "La38": [4.16, 11.94, 5.41], "La39": [9.69, 4.11, 12.19], "O52": [-0.14, 0.03, 3.16], "O54": [11.36, 2.3, 12.51], "O66": [5.65, 10.58, 4.28], "O71": [0.4, 3.89, 4.74], "O75": [3.19, 9.72, 5.77], "O85": [2.4, 0.92, 6.63], "O88": [2.66, 0.6, 0.31], "O90": [2.97, 10.06, 12.43], "O93": [12.03, 11.59, 0.09], "O97": [9.95, 2.36, 3.53], "O101": [2.33, 2.88, 2.44], "Cr105": [1.28, 2.48, 5.97]}}]}